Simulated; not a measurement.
{"formula": "Au3NbTe2Se2", "space_group": "Cmm2", "property": "infrared spectrum", "method": {"name": "r²SCAN+rVV10, from the harmonic vibrations at Γ and the Born charges, with the response to a field in r²SCAN", "program": "dft", "known_error": "In our tests of r²SCAN on 200 measured infrared and Raman lines of 41 crystals, half of the frequencies were within 1.6% and nine in ten within 7%, soft ones worst, but no intensity was compared with a measurement."}, "notes": ["By symmetry, the optical modes are 3A2, seen in Raman spectra alone; and 6A1 + 6B1 + 6B2, seen in both Raman and infrared spectra.", "Only a few kinds of bond are examined in naming a mode's motion, so it may also stretch others.", "The lines are at their harmonic, transverse frequencies. Stability away from Γ wasn't calculated. Intensities are areas, averaged over directions and for a mole of the formula as it's written. A relative one has the largest as 100, and is null where symmetry forbids the line. Brackets give the direction of the field that is absorbed. Only the main shares of the kinetic energy are given.", "The values leave out spin–orbit coupling.", "The remaining notes are on the crystal's structure and ground state.", "Without spin–orbit coupling, a narrow gap in r²SCAN+rVV10 of a compound of Sb, Te, Hg or Tl can be too wide as well as too narrow."], "structure": {"cell": {"a": 8.468, "b": 8.817, "c": 6.085}, "sites": [["Au", "2a", 0, 0, 0], ["Au", "4c", 0.25, 0.25, 0.4862], ["Nb", "2a", 0, 0, 0.495], ["Te", "4d", 0.2668, 0, 0.2345], ["Se", "4e", 0, 0.2304, 0.7309]], "relaxed_in": "r²SCAN+rVV10", "starting_structure": "a calculated one from the Open Quantum Materials Database"}, "values": {"infrared_active_lines": 18, "strongest_line_cm-1": 273, "its_intensity_km_per_mol": 57.9, "total_intensity_km_per_mol": 182, "highest_polar_longitudinal_frequency_cm-1": 275, "lines": [{"frequency_cm-1": 31, "symmetry": "B2 (∥ b)", "relative_intensity": 0, "raman_active": true, "kinetic_energy": "Au 86%"}, {"frequency_cm-1": 32, "symmetry": "B1 (∥ a)", "relative_intensity": 0, "raman_active": true, "kinetic_energy": "Au 74%, Te 22%"}, {"frequency_cm-1": 33, "symmetry": "A2", "relative_intensity": null, "raman_active": true, "kinetic_energy": "Au 81%"}, {"frequency_cm-1": 67, "symmetry": "B1 (∥ a)", "relative_intensity": 5, "raman_active": true, "kinetic_energy": "Au 76%, Te 21%"}, {"frequency_cm-1": 72, "symmetry": "A1 (∥ c)", "relative_intensity": 7, "raman_active": true, "kinetic_energy": "Au 82%"}, {"frequency_cm-1": 75, "symmetry": "B2 (∥ b)", "relative_intensity": 8, "raman_active": true, "kinetic_energy": "Au 90%"}, {"frequency_cm-1": 94, "symmetry": "B2 (∥ b)", "relative_intensity": 38, "raman_active": true, "kinetic_energy": "Se 38%, Nb 31%, Au 31%"}, {"frequency_cm-1": 103, "symmetry": "A1 (∥ c)", "relative_intensity": 28, "raman_active": true, "kinetic_energy": "Au 39%, Nb 24%, Te 23%"}, {"frequency_cm-1": 107, "symmetry": "B1 (∥ a)", "relative_intensity": 25, "raman_active": true, "kinetic_energy": "Au 45%, Te 31%, Nb 22%"}, {"frequency_cm-1": 147, "symmetry": "B2 (∥ b)", "relative_intensity": 3, "raman_active": true, "kinetic_energy": "Te 69%, Au 26%"}, {"frequency_cm-1": 148, "symmetry": "A2", "relative_intensity": null, "raman_active": true, "kinetic_energy": "Te 80%, Au 17%"}, {"frequency_cm-1": 148, "symmetry": "A1 (∥ c)", "relative_intensity": 2, "raman_active": true, "kinetic_energy": "Te 80%, Au 17%"}, {"frequency_cm-1": 149, "symmetry": "B1 (∥ a)", "relative_intensity": 0, "raman_active": true, "kinetic_energy": "Te 69%, Au 31%"}, {"frequency_cm-1": 160, "symmetry": "B2 (∥ b)", "relative_intensity": 0, "raman_active": true, "kinetic_energy": "Se 87%", "motion": "stretches Au–Se"}, {"frequency_cm-1": 162, "symmetry": "B1 (∥ a)", "relative_intensity": 0, "raman_active": true, "kinetic_energy": "Se 75%, Au 17%", "motion": "stretches Au–Se"}, {"frequency_cm-1": 169, "symmetry": "A2", "relative_intensity": null, "raman_active": true, "kinetic_energy": "Se 90%", "motion": "stretches Au–Se"}, {"frequency_cm-1": 171, "symmetry": "A1 (∥ c)", "relative_intensity": 0, "raman_active": true, "kinetic_energy": "Se 74%, Te 20%", "motion": "stretches Au–Se"}, {"frequency_cm-1": 180, "symmetry": "A1 (∥ c)", "relative_intensity": 0, "raman_active": true, "kinetic_energy": "Se 49%, Te 38%"}, {"frequency_cm-1": 222, "symmetry": "B1 (∥ a)", "relative_intensity": 34, "raman_active": true, "kinetic_energy": "Nb 69%, Te 24%"}, {"frequency_cm-1": 259, "symmetry": "A1 (∥ c)", "relative_intensity": 64, "raman_active": true, "kinetic_energy": "Nb 53%, Se 43%", "motion": "stretches Nb–Se"}, {"frequency_cm-1": 273, "symmetry": "B2 (∥ b)", "relative_intensity": 100, "raman_active": true, "kinetic_energy": "Nb 57%, Se 40%", "motion": "stretches Nb–Se"}]}, "ground_state": {"method": "r²SCAN+rVV10", "program": "dft", "energy_above_hull_meV_per_atom": 129, "magnetic_order": "none"}, "notes_on_the_results": {"notes": ["The Born charges, as means over directions and each element's atoms, are 0.56 for Au, 0.74 for Nb, −0.38 for Te and −0.83 for Se. A line's dipole needn't follow from the mean Born charges, since their principal values run from −1.65 to 0.28 for Te and from −2.04 to −0.19 for Se."]}, "run_times": {"this_property": ["r²SCAN+rVV10 finite-difference Γ-point phonons with their ground state (8 atoms, 96 k-points): 90 s on 16 vCPUs (Intel Xeon).", "r²SCAN DFPT permittivity and Born charges with their ground state (8 atoms, 96 k-points, further k-points of its own for the field's response): 99 s on 16 vCPUs (Intel Xeon).", "Together these used 50 vCPU-minutes."]}}